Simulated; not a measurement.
{"material": "amorphous W₆₃Ir₃₇", "nominal_atomic_percent": {"Ir": 37.0, "W": 63.0}, "how_its_cells_were_made": "The learned potential PET-MAD-S 1.6 cooled 6 melts of about 100 atoms (starting temperature 2900 to 3000 K) at 24 to 210 K/ps, with its pressure corrected to DFT's, to 45% of their starting temperature, and then to 300 K in a few ps. VASP, in r²SCAN at one k-point, without spin, then relaxed each glass's atoms and volume at 0 K. So fast a quench leaves more disorder than a real glass has, and the composition may really crystallise or unmix.", "cell": "Number 3 of 5. One cell's values scatter about the glass's.", "atoms_in_the_cell": {"Ir": 36, "W": 62}, "structure": {"method": "A learned potential's quench, relaxed in r²SCAN by VASP.", "cubic_cell_side_angstrom": 11.583, "positions_angstrom": {"Ir": [[5.79, 11.46, 7.59], [6.3, 9.55, 3.63], [3.42, 9.97, 0.55], [3.89, 7.86, 5.53], [8.34, 4.63, 11.37], [6.74, 6.35, 9.88], [3.51, 7.12, 0.91], [8.51, 8.69, 5.05], [5.91, 2.08, 2.86], [6.87, 4.55, 2.45], [10.41, 2.97, 0.32], [8.54, 6.47, 3.48], [9.5, 8.92, 7.67], [4.0, 3.98, 3.61], [7.28, 11.32, 1.52], [2.19, 10.99, 2.84], [0.74, 8.82, 7.55], [0.6, 1.13, 1.33], [2.56, 0.84, 10.96], [1.39, 8.54, 2.03], [6.06, 7.11, 2.4], [8.34, 9.56, 11.2], [10.97, 4.51, 6.81], [6.38, 4.68, 7.52], [11.36, 5.61, 3.98], [1.57, 11.31, 5.7], [10.6, 8.33, 0.66], [9.12, 11.3, 9.05], [10.86, 5.58, 11.07], [3.44, 1.5, 4.8], [11.58, 11.4, 7.75], [1.81, 4.74, 7.66], [8.45, 4.62, 5.76], [0.55, 3.56, 2.49], [4.07, 3.31, 11.26], [10.58, 0.54, 5.21]], "W": [[10.08, 6.81, 6.02], [5.54, 5.41, 0.31], [8.4, 11.2, 3.92], [11.42, 3.71, 9.27], [2.98, 4.76, 1.49], [3.92, 8.71, 2.96], [9.22, 7.3, 9.96], [4.0, 2.93, 6.86], [10.91, 9.62, 5.54], [10.89, 10.61, 2.7], [2.71, 7.21, 8.33], [2.08, 5.47, 10.32], [1.0, 1.48, 3.89], [5.1, 1.04, 0.37], [6.02, 3.65, 5.09], [0.06, 1.06, 9.94], [2.4, 2.77, 9.17], [6.84, 9.26, 9.07], [4.83, 1.72, 9.17], [0.95, 2.22, 6.76], [9.86, 1.99, 7.35], [6.17, 0.62, 5.09], [9.84, 1.54, 2.55], [5.31, 7.15, 7.69], [7.65, 2.36, 0.99], [2.5, 6.33, 3.65], [6.55, 3.47, 9.92], [11.41, 6.63, 8.54], [1.76, 3.99, 4.98], [8.88, 4.72, 8.48], [8.19, 6.92, 0.83], [3.9, 5.39, 6.04], [3.16, 1.97, 2.0], [9.47, 4.33, 2.34], [10.85, 9.58, 9.83], [8.4, 11.1, 6.64], [6.31, 9.2, 6.23], [4.32, 4.9, 8.99], [10.88, 8.02, 3.43], [8.26, 2.06, 4.87], [0.66, 6.1, 1.51], [0.79, 10.44, 0.34], [9.8, 0.13, 0.2], [1.39, 7.87, 10.96], [4.09, 10.6, 5.24], [1.73, 9.02, 4.59], [8.99, 2.29, 9.89], [1.22, 6.7, 5.93], [7.84, 6.99, 7.28], [2.0, 10.06, 9.55], [6.37, 6.32, 4.98], [10.52, 3.2, 4.67], [5.97, 9.06, 0.65], [2.82, 0.41, 7.93], [1.38, 3.27, 0.04], [7.08, 0.43, 10.37], [8.63, 9.03, 2.34], [4.41, 7.96, 10.22], [4.74, 11.36, 2.7], [7.22, 2.15, 7.52], [3.91, 9.49, 7.7], [4.63, 10.68, 9.96]]}}, "density": {"method": "The volume that VASP's r²SCAN gave after the learned potential's quench.", "known_error": "Against 31 measured amorphous metals it was 3% high on average, and its root-mean-square error in a change was 9%.", "g_per_cm3": 19.6}, "resistivity": {"method": "Calculated by the Kubo–Greenwood formula, in r²SCAN without spin, by our plane-wave PAW DFT code, at 500 eV on a shifted 3×3×3 mesh. The formula's delta function is broadened to a half-width of 0.1 eV at 1/e of its height. The conductivity is averaged over the axes. The structure is VASP's relaxed one, with no thermal motion, so the temperature enters only by the Fermi function. Spin–orbit coupling, localisation beyond the cell, and a real sample's impurities, voids and surfaces are left out.", "known_error": "It narrowly missed our bar on 93 measured amorphous metals with under 40% of Mn, Fe and Co. It was about 10% low on average, and the root-mean-square error of the logarithm was 26% (32% among films), against 53% for one constant. By a split made afterwards, the 71 that are based on transition metals give 21% against 28%, with 83% of clearly different pairs in the right order, where our bar is 85%. All ten that measure over 300 µΩ cm came out at 0.4 to 0.7 of that. Only one of the 93 held nitrogen, and none was a boride or phosphide of an early transition metal.", "cautions": ["Some of these results are doubtful; see the notes after them."], "at_300_k_microohm_cm": 164.0, "at_other_broadenings_microohm_cm": {"0.05 eV": 178.0, "0.2 eV": 154.0, "0.4 eV": 144.0}, "notes_on_the_results": {"cautions": ["In this cell, Bragg reflections are stronger than in most of our glasses, and such partial order can lower the resistivity.", "In this cell, the program found no broadening at which the conductivity is level at 300 K.", "Among the checked alloys that were calculated at 100 to 200 µΩ cm, one constant did as well as this method (22%), so a small difference from another such alloy may not be real."]}}, "density_of_states": {"method": "Our sums over the same levels, in r²SCAN without spin, by our plane-wave PAW DFT code, each broadened by exp(−x²/s²) with s = 0.15 eV, and counting both spins.", "known_error": "It wasn't checked against measurements. A measured Sommerfeld coefficient is larger than the bare one, by the electrons' coupling to vibrations and spins.", "at_the_fermi_level_per_ev_and_atom": 0.68}, "run_times": ["r²SCAN ground state and Kubo–Greenwood sums in our DFT code (98 atoms): 314 s on 16 vCPUs (AMD EPYC)."]}